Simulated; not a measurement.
{"material": "Ge/Si₀.₆₅₆₂₅Ge₀.₃₄₃₇₅ on Si₀.₅Ge₀.₅(001)", "family": "junctions of silicon, germanium and tin", "design": {"substrate": "Si0.5Ge0.5", "face": "001", "first": "Ge", "second": "Si0.65625Ge0.34375"}, "junction": "Ge/Si₀.₆₅₆₂₅Ge₀.₃₄₃₇₅ on Si₀.₅Ge₀.₅(001)", "substrate": "Si0.5Ge0.5", "face": "001", "method": "VASP. Each layer is strained to the substrate's lattice and relaxed in r²SCAN+rVV10. Its band edges are HSE06's, plus the shift that spin–orbit coupling gives the valence edge in r²SCAN. A superlattice of the two, relaxed in r²SCAN, lines them up. An alloy's conduction edge is the centre of its lowest unfolded valley. Its valence edge comes from the centre of its cell's three top levels, split again by the standard three-band formula, with its parents' calculated splitting under this strain and the cell's own strength of spin–orbit coupling.", "check_against_measurements": {"summary": "Against 19 measured junctions on (001), the barrier for holes missed by 0.10 eV on average, which passed narrowly. Most were measured by only one laboratory each, 17 have pure silicon as one side, and only three differ in tin, by up to 10%. The four barriers for electrons all join silicon to alloys with at most 35% germanium, so those in germanium-rich or tin alloys are unchecked, as are junctions of germanium with its tin alloys, the (110) face and the gaps.", "properties": {"barrier for holes": {"bar": "met", "least_change_taken_as_resolved": "0.2 eV"}, "barrier for electrons": {"bar": "missed, with only four measured junctions against the six needed, though those were 0.05 eV off on average", "least_change_taken_as_resolved": "0.2 eV"}}}, "limits": "The atoms are at rest and the interfaces abrupt. Each layer is taken as coherent and uniform, whether or not it could be grown so. This method's gaps are mostly too small, by up to about 0.3 eV in cubic III–V compounds, 0.5 in cubic II–VI ones and 0.9 in ZnO, so it can close a narrow gap that is really open. Against the centre of the top levels in cells of 256 atoms, in r²SCAN without spin–orbit coupling, an alloy's valence edge was mostly within 0.04 eV, but up to 0.12 too low in alloys of very unlike anions, whose highest, partly localised level lay up to 0.18 above it. The small cell also mixes the valleys, so the conduction edge can lie 0.3 eV above the cell's lowest level, and is then uncertain by about 0.1.", "definition": "A barrier is the step in energy that a carrier meets in passing from the first layer into the second, as the mean of the superlattice's two interfaces. For electrons it is the second layer's conduction edge less the first's, and for holes the first layer's valence edge less the second's.", "barriers_eV": {"HSE06": {"electrons": -0.379, "holes": 0.544}, "HSE06 with spin–orbit coupling": {"electrons": -0.379, "holes": 0.613}}, "alignment_as_calculated": "of type II, with electrons in the second layer and holes in the first, whose edges lie 0.30 eV apart", "first_layer": {"material": "Ge", "cell": "four atoms", "unstrained_a_by_Vegards_law_A": 5.65, "mean_strain_in_plane_percent": -1.93, "strain_along_growth_axis_percent": 1.45, "mean_tensile_stress_in_plane_GPa": -3.0, "mean_bond_lengths_A": {"Ge–Ge": 2.427}, "band_gap_eV": {"HSE06": 0.778, "HSE06 with spin–orbit coupling": 0.681}, "HSE06_valleys_above_conduction_edge_eV": {"L": [0.0, 0.0, 0.0, 0.0], "Δ": [0.03, 0.03, 0.36], "X": [0.25, 0.25, 0.54], "Γ": [0.27]}, "r2SCAN_splitting_of_top_two_valence_bands_eV": 0.123, "structure_before_relaxing": {"cell_A": [[3.918, 0.0, 0.0], [0.0, 3.918, 0.0], [0.0, 0.0, 5.754]], "symbols": ["Ge", "Ge", "Ge", "Ge"], "positions_A": [[0.0, 0.0, 0.719], [1.959, 0.0, 2.158], [1.959, 1.959, 3.597], [0.0, 1.959, 5.035]]}, "structure_after_relaxing": {"cell_A": [[3.918, 0.0, 0.0], [0.0, 3.918, 0.0], [0.0, 0.0, 5.732]], "symbols": ["Ge", "Ge", "Ge", "Ge"], "positions_A": [[0.0, -0.0, 0.716], [1.959, 0.0, 2.149], [1.959, 1.959, 3.582], [-0.0, 1.959, 5.015]]}}, "second_layer": {"material": "Si0.65625Ge0.34375", "cell": "one special quasirandom structure of 32 atoms", "unstrained_a_by_Vegards_law_A": 5.507, "mean_strain_in_plane_percent": 0.62, "strain_along_growth_axis_percent": -0.67, "mean_tensile_stress_in_plane_GPa": 1.3, "mean_bond_lengths_A": {"Ge–Ge": 2.441, "Si–Ge": 2.399, "Si–Si": 2.365}, "band_gap_eV": {"HSE06": 0.943, "HSE06 with spin–orbit coupling": 0.916}, "HSE06_valleys_above_conduction_edge_eV": {"Δ": [0.14, 0.14, 0.0], "X": [0.24, 0.24, 0.13], "L": [0.68, 0.66, 0.66, 0.68], "Γ": [1.91]}, "splitting_of_top_two_valence_bands_from_its_parents_under_this_strain_eV": 0.061, "small_cells_own_highest_level_above_the_valence_edge_eV": 0.003, "structure_before_relaxing": {"cell_A": [[7.836, 0.0, 0.0], [0.0, 7.836, 0.0], [0.0, 0.0, 10.95]], "symbols": ["Si", "Si", "Si", "Ge", "Si", "Si", "Si", "Si", "Ge", "Ge", "Ge", "Si", "Ge", "Si", "Si", "Si", "Si", "Ge", "Ge", "Si", "Si", "Si", "Si", "Ge", "Ge", "Si", "Ge", "Si", "Si", "Si", "Ge", "Si"], "positions_A": [[0.0, 0.0, 0.684], [1.959, 0.0, 2.053], [1.959, 1.959, 3.422], [0.0, 1.959, 4.791], [0.0, 0.0, 6.16], [1.959, 0.0, 7.528], [1.959, 1.959, 8.897], [0.0, 1.959, 10.266], [0.0, 3.918, 0.684], [1.959, 3.918, 2.053], [1.959, 5.877, 3.422], [0.0, 5.877, 4.791], [0.0, 3.918, 6.16], [1.959, 3.918, 7.528], [1.959, 5.877, 8.897], [0.0, 5.877, 10.266], [3.918, 0.0, 0.684], [5.877, 0.0, 2.053], [5.877, 1.959, 3.422], [3.918, 1.959, 4.791], [3.918, 0.0, 6.16], [5.877, 0.0, 7.528], [5.877, 1.959, 8.897], [3.918, 1.959, 10.266], [3.918, 3.918, 0.684], [5.877, 3.918, 2.053], [5.877, 5.877, 3.422], [3.918, 5.877, 4.791], [3.918, 3.918, 6.16], [5.877, 3.918, 7.528], [5.877, 5.877, 8.897], [3.918, 5.877, 10.266]]}, "structure_after_relaxing": {"cell_A": [[7.836, 0.0, 0.0], [0.0, 7.836, 0.0], [0.0, 0.0, 10.941]], "symbols": ["Si", "Si", "Si", "Ge", "Si", "Si", "Si", "Si", "Ge", "Ge", "Ge", "Si", "Ge", "Si", "Si", "Si", "Si", "Ge", "Ge", "Si", "Si", "Si", "Si", "Ge", "Ge", "Si", "Ge", "Si", "Si", "Si", "Ge", "Si"], "positions_A": [[0.033, 0.007, 0.651], [1.964, 0.021, 2.031], [1.988, 1.923, 3.423], [0.03, 1.929, 4.795], [0.003, -0.021, 6.184], [1.959, -0.007, 7.522], [1.938, 1.952, 8.858], [0.001, 1.934, 10.214], [-0.019, 3.911, 0.653], [1.959, 3.897, 2.081], [1.96, 5.916, 3.453], [0.0, 5.906, 4.822], [0.011, 3.941, 6.186], [1.983, 3.925, 7.554], [1.965, 5.885, 8.886], [0.028, 5.902, 10.242], [3.886, -0.02, 0.668], [5.874, -0.009, 2.001], [5.847, 1.973, 3.422], [3.889, 1.954, 4.816], [3.914, 0.006, 6.169], [5.877, 0.021, 7.495], [5.898, 1.944, 8.857], [3.918, 1.929, 10.219], [3.936, 3.941, 0.669], [5.877, 3.926, 2.052], [5.877, 5.863, 3.452], [3.918, 5.881, 4.844], [3.906, 3.911, 6.171], [5.853, 3.897, 7.527], [5.87, 5.893, 8.885], [3.889, 5.907, 10.247]]}}, "superlattice_before_relaxing": {"cell_A": [[7.836, 0.0, 0.0], [0.0, 7.836, 0.0], [0.0, 0.0, 33.607]], "symbols": ["Ge", "Ge", "Ge", "Ge", "Ge", "Ge", "Ge", "Ge", "Ge", "Ge", "Ge", "Ge", "Ge", "Ge", "Ge", "Ge", "Ge", "Ge", "Ge", "Ge", "Ge", "Ge", "Ge", "Ge", "Ge", "Ge", "Ge", "Ge", "Ge", "Ge", "Ge", "Ge", "Ge", "Ge", "Ge", "Ge", "Ge", "Ge", "Ge", "Ge", "Ge", "Ge", "Ge", "Ge", "Ge", "Ge", "Ge", "Ge", "Si", "Si", "Si", "Ge", "Si", "Si", "Si", "Si", "Ge", "Ge", "Ge", "Si", "Ge", "Si", "Si", "Si", "Si", "Ge", "Ge", "Si", "Si", "Si", "Si", "Ge", "Ge", "Si", "Ge", "Si", "Si", "Si", "Ge", "Si", "Si", "Si", "Si", "Ge", "Ge", "Ge", "Ge", "Si", "Si", "Ge", "Ge", "Si", "Ge", "Si", "Ge", "Si"], "positions_A": [[0.0, 0.0, 0.716], [1.959, 0.0, 2.149], [1.959, 1.959, 3.582], [0.0, 1.959, 5.015], [0.0, 0.0, 6.448], [1.959, 0.0, 7.881], [1.959, 1.959, 9.314], [0.0, 1.959, 10.747], [0.0, 0.0, 12.18], [1.959, 0.0, 13.613], [1.959, 1.959, 15.046], [0.0, 1.959, 16.479], [0.0, 3.918, 0.716], [1.959, 3.918, 2.149], [1.959, 5.877, 3.582], [0.0, 5.877, 5.015], [0.0, 3.918, 6.448], [1.959, 3.918, 7.881], [1.959, 5.877, 9.314], [0.0, 5.877, 10.747], [0.0, 3.918, 12.18], [1.959, 3.918, 13.613], [1.959, 5.877, 15.046], [0.0, 5.877, 16.479], [3.918, 0.0, 0.716], [5.877, 0.0, 2.149], [5.877, 1.959, 3.582], [3.918, 1.959, 5.015], [3.918, 0.0, 6.448], [5.877, 0.0, 7.881], [5.877, 1.959, 9.314], [3.918, 1.959, 10.747], [3.918, 0.0, 12.18], [5.877, 0.0, 13.613], [5.877, 1.959, 15.046], [3.918, 1.959, 16.479], [3.918, 3.918, 0.716], [5.877, 3.918, 2.149], [5.877, 5.877, 3.582], [3.918, 5.877, 5.015], [3.918, 3.918, 6.448], [5.877, 3.918, 7.881], [5.877, 5.877, 9.314], [3.918, 5.877, 10.747], [3.918, 3.918, 12.18], [5.877, 3.918, 13.613], [5.877, 5.877, 15.046], [3.918, 5.877, 16.479], [0.033, 0.007, 17.847], [1.964, 0.021, 19.227], [1.988, 1.923, 20.619], [0.03, 1.929, 21.991], [0.003, 7.815, 23.38], [1.959, 7.829, 24.717], [1.938, 1.952, 26.054], [0.001, 1.934, 27.41], [7.818, 3.911, 17.849], [1.959, 3.897, 19.277], [1.96, 5.916, 20.649], [0.0, 5.906, 22.018], [0.011, 3.941, 23.382], [1.983, 3.925, 24.75], [1.965, 5.885, 26.082], [0.028, 5.902, 27.438], [3.886, 7.816, 17.864], [5.874, 7.827, 19.197], [5.847, 1.973, 20.618], [3.889, 1.954, 22.012], [3.914, 0.006, 23.365], [5.877, 0.021, 24.691], [5.898, 1.944, 26.053], [3.918, 1.929, 27.415], [3.936, 3.941, 17.865], [5.877, 3.926, 19.248], [5.877, 5.863, 20.648], [3.918, 5.881, 22.04], [3.906, 3.911, 23.367], [5.853, 3.897, 24.723], [5.87, 5.893, 26.081], [3.889, 5.907, 27.443], [0.033, 0.007, 28.788], [1.964, 0.021, 30.167], [1.988, 1.923, 31.56], [0.03, 1.929, 32.931], [7.818, 3.911, 28.789], [1.959, 3.897, 30.217], [1.96, 5.916, 31.589], [0.0, 5.906, 32.959], [3.886, 7.816, 28.804], [5.874, 7.827, 30.137], [5.847, 1.973, 31.558], [3.889, 1.954, 32.953], [3.936, 3.941, 28.805], [5.877, 3.926, 30.189], [5.877, 5.863, 31.588], [3.918, 5.881, 32.98]]}, "superlattice_after_relaxing": {"cell_A": [[7.836, 0.0, 0.0], [0.0, 7.836, 0.0], [0.0, 0.0, 33.607]], "symbols": ["Ge", "Ge", "Ge", "Ge", "Ge", "Ge", "Ge", "Ge", "Ge", "Ge", "Ge", "Ge", "Ge", "Ge", "Ge", "Ge", "Ge", "Ge", "Ge", "Ge", "Ge", "Ge", "Ge", "Ge", "Ge", "Ge", "Ge", "Ge", "Ge", "Ge", "Ge", "Ge", "Ge", "Ge", "Ge", "Ge", "Ge", "Ge", "Ge", "Ge", "Ge", "Ge", "Ge", "Ge", "Ge", "Ge", "Ge", "Ge", "Si", "Si", "Si", "Ge", "Si", "Si", "Si", "Si", "Ge", "Ge", "Ge", "Si", "Ge", "Si", "Si", "Si", "Si", "Ge", "Ge", "Si", "Si", "Si", "Si", "Ge", "Ge", "Si", "Ge", "Si", "Si", "Si", "Ge", "Si", "Si", "Si", "Si", "Ge", "Ge", "Ge", "Ge", "Si", "Si", "Ge", "Ge", "Si", "Ge", "Si", "Ge", "Si"], "positions_A": [[-0.003, -0.022, 0.738], [1.965, -0.004, 2.159], [1.96, 1.959, 3.585], [-0.0, 1.96, 5.015], [-0.001, -0.0, 6.447], [1.958, 0.0, 7.881], [1.959, 1.96, 9.313], [-0.001, 1.962, 10.745], [0.001, 0.0, 12.171], [1.958, 0.002, 13.604], [1.96, 1.958, 15.037], [0.001, 1.932, 16.475], [0.009, 3.936, 0.724], [1.963, 3.921, 2.159], [1.963, 5.876, 3.591], [-0.002, 5.876, 5.014], [-0.001, 3.918, 6.448], [1.958, 3.918, 7.88], [1.959, 5.876, 9.313], [-0.0, 5.876, 10.744], [-0.002, 3.919, 12.18], [1.958, 3.918, 13.609], [1.956, 5.88, 15.033], [0.007, 5.905, 16.482], [3.92, 0.002, 0.71], [5.87, 0.001, 2.161], [5.875, 1.962, 3.585], [3.918, 1.959, 5.018], [3.919, 0.001, 6.451], [5.878, 0.0, 7.882], [5.877, 1.96, 9.313], [3.919, 1.962, 10.745], [3.917, 0.0, 12.173], [5.878, 0.0, 13.598], [5.877, 1.946, 15.039], [3.918, 1.936, 16.472], [3.908, 3.914, 0.699], [5.872, 3.915, 2.142], [5.872, 5.873, 3.582], [3.919, 5.877, 5.022], [3.918, 3.917, 6.451], [5.877, 3.918, 7.881], [5.877, 5.877, 9.313], [3.918, 5.876, 10.745], [3.92, 3.919, 12.182], [5.879, 3.919, 13.62], [5.881, 5.892, 15.043], [3.912, 5.904, 16.467], [0.03, 0.004, 17.887], [1.972, 0.019, 19.238], [1.991, 1.921, 20.632], [0.031, 1.928, 22.001], [0.003, 7.814, 23.387], [1.958, 7.829, 24.721], [1.938, 1.952, 26.051], [0.001, 1.934, 27.402], [7.814, 3.915, 17.89], [1.965, 3.898, 19.297], [1.965, 5.918, 20.665], [0.0, 5.906, 22.027], [0.012, 3.941, 23.389], [1.983, 3.925, 24.753], [1.965, 5.885, 26.08], [0.029, 5.902, 27.431], [3.89, 7.835, 17.867], [5.867, 7.831, 19.216], [5.844, 1.971, 20.639], [3.888, 1.954, 22.028], [3.914, 0.006, 23.375], [5.877, 0.022, 24.694], [5.899, 1.945, 26.05], [3.917, 1.928, 27.408], [3.941, 3.923, 17.88], [5.872, 3.923, 19.276], [5.872, 5.865, 20.665], [3.918, 5.881, 22.056], [3.906, 3.911, 23.377], [5.854, 3.898, 24.726], [5.87, 5.894, 26.08], [3.888, 5.908, 27.438], [0.033, 0.007, 28.775], [1.959, 0.021, 30.157], [1.986, 1.924, 31.549], [0.024, 1.95, 32.919], [7.819, 3.911, 28.776], [1.958, 3.895, 30.203], [1.953, 5.913, 31.574], [0.0, 5.882, 32.953], [3.886, 7.816, 28.798], [5.878, 7.826, 30.124], [5.849, 1.975, 31.537], [3.895, 1.951, 32.922], [3.936, 3.941, 28.795], [5.879, 3.926, 30.171], [5.883, 5.859, 31.572], [3.918, 5.882, 32.943]]}, "run_times": ["r²SCAN+rVV10 relaxation of a strained layer in VASP, 2 runs (4 to 32 atoms): 169 to 811 s each on 16 vCPUs (Intel Xeon).", "r²SCAN and HSE06 levels of a strained layer in VASP, 2 runs (4 to 32 atoms): 235 to 863 s each on 16 vCPUs (AMD EPYC, Intel Xeon).", "r²SCAN levels of a strained layer, without and with spin–orbit coupling, in VASP, 2 runs (4 to 32 atoms): 37 to 586 s each on 16 vCPUs (AMD EPYC).", "r²SCAN relaxation of the superlattice in VASP (96 atoms): 722 s on 60 vCPUs (AMD EPYC)."]}